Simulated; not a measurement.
{"film": "Ir", "face": "Ir(111)", "precursor": "Ir(CH2CHCH2)3", "co_reactants": ["HCOOH"], "about": "A calculated cycle of thermal atomic layer deposition (ALD), in growth on one face of the film itself, so it says nothing of nucleation on another material. Its values are calculated, and use a measurement only where they say so. The precursor and the process may never have been tried, and volatility wasn't calculated. * marks an adsorbed species, (g) a gas and (s) a solid. Formulas show which atoms are joined, and no multiple bonds.", "caveat": "In rev-vdW-DF2's tests of this slab with Cl, CO and an adatom, a finer k-mesh than the energies' moved an energy of adsorption by up to 0.02 eV (1.0%), a wider cell (where the site was the same) by 0.05 eV (2.3%), and more held layers by 0.06 eV (2.9%), where the percentages are of those energies' mean size.", "series": ["Thermal ALD on Ir(111) with HCOOH, in which the metal's precursor changes", "Thermal ALD on Ir(111) from Ir(CH2CHCH2)3, in which the co-reactant changes", "Thermal ALD from Ir(CH2CHCH2)3 and HCOOH, in which the film or its face changes"], "conditions": "Ir(CH2CHCH2)3 at 10 Pa for 2 s, then HCOOH at 100 Pa for 10 s, each followed by 5 s in vacuum.", "method": {"slab": "The slab was cut from the crystal at rev-vdW-DF2's lattice (a = 3.859 Å), and is 11.1 Å thick, with its lowest 67% of atoms held.", "dft": "Plane-wave PAW DFT in our DFT code. Each adsorbed fragment and each step was calculated alone on a slab about 11 to 14 Å wide. Learned potentials proposed poses and paths, and rev-vdW-DF2 gave the structures and the adsorbates' harmonic vibrations. r²SCAN+rVV10, optB88-vdW and RPBE are single points on those. optB88-vdW is close kin to rev-vdW-DF2, so their agreement shows little. RPBE has no dispersion, and can leave a molecule unbound on those structures, which acts as a false barrier to its landing, so its kinetics means little for bulky precursors.", "network": "The steps were listed by rule: the loss of each ligand, the scissions of small fragments, chosen transfers of H and of ligands, and the ways to volatile products. A step outside that list may be faster. A metal complex or silane that any of our cycles doses is taken only in the pose in which it lands, even where a step makes it on the face. Some have a form that is lower by 0.2 to about 2 eV, so such a step can be far too slow. A larger ligand breaks down only by the one or two routes that a rough search with the learned potential PET-MAD found easiest, and takes H in one order. That choice matters: for one Ru precursor, adding other cycles' carbon fragments cut the growth 7 to 600 times, and the precursor's own deposition thousands of times.", "rates": "Harmonic transition-state theory, on the adsorbates' own modes less a saddle's lowest, with those under 50 cm⁻¹ raised to that, and ideal gases with their full entropy. There's no tunnelling, and equivalent paths count once. Diffusion and a molecule's landing in its adsorbed state are assumed to have no barrier. An atom joins or leaves a solid, with no barrier, as a bare adatom. On a flat face a lone one usually lies well above the solid, so the last ligand may leave more easily at a real step or island. A metal atom can also do so with one of the face's O, as at a kink, and in a further run with one halogen. Either can give etching, which may or may not be real. Where DFT's layers of a compound film's own elements, or of Al or Zn, gather into islands, atoms also pass straight between those and the solids, which can speed etching as well as growth, though a step's values are a lone adatom's. Other atoms first have to leave theirs.", "simulation": "Our own mean-field rate equations, with 15 sites a nm² and nothing fitted to measurements, ran from the clean face for up to 100 cycles. Residues can go on building up for thousands, so even a growth that isn't marked as still changing may later fall, or stop. By-products never return, one with a metal, Si or B but no C or H leaves no faster than its vapour pressure in that functional allows (where it isn't also a reactant, and the calculated solids and 100 Pa of O2 can make it up; RPBE's is often many powers of ten above the others', and can give false etching), and the face keeps its structure. In a cycle, residues stay on top and block the face, and a solid that their chemical potentials favour is only noted. The precursor was also run by itself, on the steps that all its cycles on this face share, and once more with its metal's carbides, nitrides, oxides and phosphides free to grow and one atomic layer of the film within reach. Any carbon of its own can also become graphite, with no barrier, in a third such run, and in no other. In those three its own O, and its N except on a nitride, are crowded as its other fragments are. No other solid has a surface of its own, so the model can miss the growth of an oxide that ends a real window. The cycles ended sooner only where they repeated exactly, or were very slow to integrate. Any others are marked as still changing if their deposit varied by over 5% plus 0.005 atoms a nm² in the last 30, unless they swing. A swing's mean can depend on the time steps. Bare foreign adatoms that are under 1e-20 a site name no solid, unless the face also holds islands of them, or bare carbon chains.", "crowding": "A fragment's binding weakens as in DFT's layers of it, or of one with the same two or more atoms other than H, and steeply beyond the densest, which a small cell can make too sharp for a large ligand. Any other, and NH3, is raised by the layer's spreading pressure times its van der Waals footprint, and if it's volatile by at most its binding. Any attraction in DFT's layers is left out, unless single atoms gather into islands. A gas with a calculated vapour pressure counts as volatile above 1e-4 Pa, a sharp switch that can itself start or stop the growth. Only this cycle's own layers lend their curves, so another cycle on this face may crowd the same fragment differently. A molecule that may lie on top of the layer takes almost no room, so one that evaporates slowly can pile up past a layer. A metal complex's saddle is raised as its reactants are, and any other by the mean of its two sides. There are no hydrogen bonds between unlike species, so NH3 and H2O are hindered too much. In 5678 of our rev-vdW-DF2 calculations of a fragment or a saddle in a layer of another, made after this rule was chosen, the mean rise was 0.52 eV, and 0.80 eV by this rule, whose mean error was 0.50 eV (77% of the rises' mean size). 40% of those layers were of O, CO, Cl or F, and 75% on pure metals. A full layer can jam, since a step's products need their whole size in it, which can give a false lack of growth. Growth can be very sensitive to those sizes: making one residue 7% smaller cut one cycle's a hundredfold, and giving fragments that differ only in H their own sizes, in place of one, moved some onsets by over 200 K, in several functionals alike. The model also assumes that H crowds only H, that bare metal atoms crowd only each other, that a co-reactant's own O, N, halogen, Si, B, Al or Zn species crowd only each other (but for O beside a halide or oxide precursor), and that all the rest crowd each other. In DFT's layers those groups do crowd each other. The assumption stands in for a real layer's defects and for reactions on top of it, so the groups' amounts can add up to more than a real face holds. One further run has a single group. Where a layer was calculated in two cells, and its lone fragment binds more strongly in the wider one than in the narrower, that gain is left out, as is any smaller repulsion."}, "checks_against_measurements": ["This model missed our pass mark against published processes (70% of each outcome right, and temperatures within 50 K, better than guessing their median and 75% in order). So did an earlier version, whose cases guided its changes. It ran at its own doses, on flat faces, and is fitted to no case, but wasn't built blind to any. Growth counted, self-limited or not, at any temperature that the paper tried, unless one foreign solid stayed favoured. The figures are rev-vdW-DF2's. Its new cases are too few for a pass. Of 6 processes that grew the metal, it grew it in 3, but all of those are just old cases with one more dose. In 6 that grew an oxide or a nitride, it grew no metal, but nothing else either. For 7 precursors, its temperatures of decomposition were a mean 219 K from the published ones (42% of the absolute temperature; +162 K with its sign), or 120 K (23%; +40 K) if their carbon can become graphite, against 85 K for guessing their median. Many of the published ones are only upper bounds, and one is disputed. On the old cases, which are no test of the changes, it grew the metal in 19 of the 24 that did (RPBE in 4, and rev-vdW-DF2 in 2 if every adsorbate crowds every other), and wrongly in 3 of the 11 that didn't. It was off by 78 K (16%; +58 K) in 18 lowest reported temperatures of growth, against 47 K for guessing, and by 267 K (50%; +255 K) in 8 of decomposition, or 126 K (24%; +37 K) with graphite, against 86 K. Temperatures outside 50 to 650 °C count as those ends, and without graphite 9 of the 15 precursors didn't decompose below 650 °C. Most of the processes that grew the metal burn the ligands of Ru, Rh or Ir, and none confirms the model's growth from a chloride, or of a silicide or an aluminide.", "Against the tabulated enthalpies of 26 whole reactions of 12 precursors (halides, carbonyls and RuO₄), for each molecule of precursor, the mean absolute error was 1.57 eV (47% of the mean size) in rev-vdW-DF2, 1.59 (47%) in r²SCAN+rVV10, 1.94 (57%) in optB88-vdW and 1.76 (52%) in RPBE. Every one was too far uphill in every method, so the methods' spread doesn't show this error. VASP repeated three of them in all but RPBE, and was a further 0.05 to 0.36 eV uphill (2% to 13% of the error). In rev-vdW-DF2, 93 differences between them of over 0.3 eV (5.1 on average) were 15% off, and 95% had the right sign. So rev-vdW-DF2 missed our pass mark (0.5 eV and 15%). For 3 that burn two precursors' ligands, the mean absolute error was 5.53 eV (8.9% of the mean size) in rev-vdW-DF2, 4.46 (7.1%) in r²SCAN+rVV10, 5.67 (9.1%) in optB88-vdW and 4.88 (7.8%) in RPBE. So rev-vdW-DF2 missed our pass mark (the same).", "Against 15 barriers of small molecules on Ru, Rh, Ir and NiAl, derived from measurements (three are those of functionals that match molecular beams, one of them RPBE), the mean absolute error was 0.41 eV (46% of the mean size) in rev-vdW-DF2, 0.50 (55%) in r²SCAN+rVV10, 0.35 (39%) in optB88-vdW and 0.16 (18%) in RPBE. On average rev-vdW-DF2 put the 7 from the gas 0.56 eV (77%) too low, the 5 splittings on the surface 0.29 eV (31%) too low and the 3 recombinations 0.28 eV (22%) too high. In rev-vdW-DF2, 29 differences between them of over 0.2 eV (0.87 on average) were 58% off, and 86% had the right sign. So rev-vdW-DF2 missed our pass mark (0.2 eV and 25%, with differences under 50% off and 85% right in sign). RPBE met it. Trends between faces are barely tested. No measured case had a halogen, a precursor or a large ligand, or was on Mo or a silicide.", "Against 9 binding energies of H, O and small molecules on Ru, Rh and Ir, derived from measurements, the mean absolute error was 0.33 eV (29% of the mean size) in rev-vdW-DF2, 0.49 (43%) in r²SCAN+rVV10, 0.33 (29%) in optB88-vdW and 0.29 (25%) in RPBE. In rev-vdW-DF2, all of them were too strong. RPBE's error is mostly that of NH₃ and two alkanes, which it binds too weakly or not at all. In rev-vdW-DF2, 7 differences between them of over 0.2 eV (0.61 on average) were 25% off, and 100% had the right sign. So rev-vdW-DF2 missed our pass mark (0.2 eV and 25%, with differences under 50% off and 85% right in sign). Trends between faces are barely tested. No measured case had a halogen, a precursor or a large ligand, or was on Mo or a compound."], "this_network": {"fragments": 53, "steps": {"with a saddle": 85, "with an estimated top": 4}, "layers": 12}, "how_steps_are_given": "Each functional's list is the reaction energy and the barrier (electronic, in eV), and log10 of the rate constant per second at 200, 300 and 400 °C. All are for the bare face, and count from reactants that lie apart, so crowding changes them. A rate is the constant times each reactant's coverage, and a landing's is for one site at its dose's pressure. The bonds and the prefactor are rev-vdW-DF2's, and the prefactor goes with the electronic barrier at 300 °C. The lists of fastest steps rank only scissions, chosen transfers and desorption, and not additions or most other reverse steps, which may be faster.", "cycle": {"simulation": "rev-vdW-DF2's at 400 °C", "outcome": "self-limited growth", "its last cycle's balance for each Ir atom, to two figures, without traces but with side reactions, which an endless supply of gas can make huge": "Ir(CH2CHCH2)3(g) + 280000 HCOOH(g) → Ir(s) + 0.045 C2H4(g) + 280000 CO2(g) + 0.83 C2H2(g) + 2800 CO(g) + 280000 H2(g) + 2800 H2O(g)", "route": "One closed route along that cycle's net flows, for one unit of Ir. Others run beside it, so its net reaction needn't be the balance.", "net": {"reaction": "Ir(CH2CHCH2)3(g) + 9 HCOOH(g) → Ir(s) + 18 CO(g) + 33/2 H2(g)", "electronic energy, and free energy at 200, 300 and 400 °C with each gas at 1 bar, in eV": {"rev-vdW-DF2": [21.06, 0.87, -2.47, -5.85], "r²SCAN+rVV10": [23.16, 2.98, -0.37, -3.74], "optB88-vdW": [19.53, -0.66, -4.0, -7.38], "RPBE": [17.95, -2.24, -5.58, -8.96]}, "agreement": "The functionals agree on the sign at 300 °C, where they differ by up to 5.21 eV, or 168% of its mean size.", "by_other_methods": {"about": "Enthalpy at 298 K, partly from measurement. The gases and the solid's free atoms are in each method, in Gaussians, with rev-vdW-DF2's vibrations. The atoms condense by their elements' measured enthalpies of sublimation (CRC Handbook, 2000), and a compound forms from its elements in rev-vdW-DF2. It has no spin–orbit coupling, whose lowering of a heavy atom would put deposition further downhill. No rate or simulation uses it. Against the tabulated enthalpies of 12 reductions of gaseous halides and oxides by H₂, the mean absolute error was 0.46 eV (20% of the mean size) in ωB97M-V, 0.55 (23%) in ωB97M(2) and 0.35 (15%) in CCSD(T). So ωB97M-V missed our pass mark (0.5 eV and 15%). On the 26 reactions by which the slabs' methods were checked, the mean absolute error was 0.72 eV (21% of the mean size) in ωB97M-V, 0.85 (25%) in ωB97M(2) and 0.32 (9.4%) in CCSD(T). On the 3 that burn ligands, the mean absolute error was 1.68 eV (2.7% of the mean size) in ωB97M-V, 1.68 (2.7%) in ωB97M(2) and 0.32 (2.1%) in CCSD(T) (on the 1 that gave a value). No scored case had Rh or Ir.", "enthalpy_at_25_°C_eV": {"CCSD(T)": 11.88, "ωB97M-V": 13.06, "ωB97M(2)": 13.16}}}, "doses": [{"dose": "Ir(CH2CHCH2)3", "sum": "Ir(CH2CHCH2)3(g) → Ir(s) + 3 CHCHC* + 9/2 H2(g)", "steps": [{"step": "Ir(CH2CHCH2)3(g) → Ir(CH2CHCH2)3*", "rev-vdW-DF2": [-1.47, 0.0, 3.7, 3.6, 3.6], "r²SCAN+rVV10": [-1.8, 0.0, 3.7, 3.6, 3.6], "optB88-vdW": [-1.54, 0.0, 3.7, 3.6, 3.6], "RPBE": [0.05, 0.05, -2.1, -1.9, -1.8]}, {"step": "Ir(CH2CHCH2)3* → Ir(CH2CHCH2)2* + CH2CHCH2*", "note": "Its top isn't a converged saddle, but is held where a learned potential's was.", "rev-vdW-DF2": [-3.04, 0.26, 10.5, 10.9, 11.2], "r²SCAN+rVV10": [-3.44, 0.1, 12.3, 12.3, 12.4], "optB88-vdW": [-2.91, 0.38, 9.3, 9.9, 10.3], "RPBE": [-2.09, 1.09, 1.7, 3.6, 5.0], "log10_prefactor": 13.2}, {"step": "Ir(CH2CHCH2)2* → Ir(CH2CHCH2)(CH2CHCH)* + H*", "rev-vdW-DF2": [-0.34, 0.4, 9.6, 10.1, 10.5], "r²SCAN+rVV10": [-0.47, 0.34, 10.3, 10.7, 11.0], "optB88-vdW": [-0.29, 0.51, 8.4, 9.2, 9.7], "RPBE": [-0.25, 0.5, 8.5, 9.2, 9.8], "bonds_at_the_saddle": "C–H 1.48 Å", "log10_prefactor": 13.7}, {"step": "Ir(CH2CHCH2)(CH2CHCH)* → Ir(CH2CHCH2)* + CH2CHCH*", "rev-vdW-DF2": [0.07, 0.47, 8.6, 9.5, 10.1], "r²SCAN+rVV10": [0.1, 0.56, 7.7, 8.7, 9.5], "optB88-vdW": [0.12, 0.48, 8.5, 9.4, 10.1], "RPBE": [-0.21, 0.3, 10.5, 11.1, 11.5], "bonds_at_the_saddle": "Ir–C 2.75 Å", "log10_prefactor": 13.7}, {"step": "Ir(CH2CHCH2)* → Ir(CH2CHCH)* + H*", "rev-vdW-DF2": [0.27, 0.88, 4.0, 5.5, 6.5], "r²SCAN+rVV10": [0.2, 0.84, 4.5, 5.8, 6.8], "optB88-vdW": [0.33, 0.98, 3.0, 4.6, 5.7], "RPBE": [0.59, 1.18, 0.8, 2.8, 4.2], "bonds_at_the_saddle": "C–H 1.45 Å", "log10_prefactor": 13.2}, {"step": "Ir(CH2CHCH)* → Ir* + CH2CHCH*", "rev-vdW-DF2": [0.17, 0.84, 3.4, 4.9, 6.0], "r²SCAN+rVV10": [0.16, 0.88, 3.0, 4.6, 5.7], "optB88-vdW": [0.22, 0.88, 3.0, 4.6, 5.7], "RPBE": [0.46, 1.17, 0.0, 2.1, 3.6], "bonds_at_the_saddle": "Ir–C 2.78 Å", "log10_prefactor": 12.3}, {"step": "CH2CHCH2* → CH2CCH2* + H*", "rev-vdW-DF2": [-0.05, 0.4, 9.6, 10.1, 10.5], "r²SCAN+rVV10": [-0.11, 0.35, 10.1, 10.6, 10.9], "optB88-vdW": [0.02, 0.51, 8.5, 9.2, 9.7], "RPBE": [0.02, 0.49, 8.7, 9.4, 9.8], "bonds_at_the_saddle": "C–H 1.49 Å", "log10_prefactor": 13.6}, {"step": "CH2CCH2* → CH2CCH* + H*", "rev-vdW-DF2": [-0.16, 0.41, 9.6, 10.2, 10.6], "r²SCAN+rVV10": [-0.2, 0.37, 10.0, 10.5, 10.8], "optB88-vdW": [-0.1, 0.5, 8.6, 9.3, 9.8], "RPBE": [-0.1, 0.47, 8.9, 9.6, 10.1], "bonds_at_the_saddle": "C–H 1.45 Å", "log10_prefactor": 13.7}, {"step": "CH2CHCH* → CH2CHC* + H*", "times": "2", "rev-vdW-DF2": [-0.2, 0.31, 10.7, 11.1, 11.4], "r²SCAN+rVV10": [-0.25, 0.27, 11.2, 11.5, 11.8], "optB88-vdW": [-0.16, 0.38, 10.0, 10.6, 11.0], "RPBE": [-0.17, 0.35, 10.4, 10.9, 11.2], "bonds_at_the_saddle": "C–H 1.50 Å", "log10_prefactor": 13.9}, {"step": "CH2CCH* → CH2C* + CH*", "rev-vdW-DF2": [-0.63, 0.81, 4.8, 6.3, 7.3], "r²SCAN+rVV10": [-0.77, 0.75, 5.4, 6.8, 7.7], "optB88-vdW": [-0.58, 0.85, 4.3, 5.9, 7.0], "RPBE": [-0.63, 0.81, 4.8, 6.3, 7.3], "bonds_at_the_saddle": "C–C 2.22 Å", "log10_prefactor": 13.4}, {"step": "CH2CHC* → CHCHC* + H*", "times": "2", "rev-vdW-DF2": [0.11, 0.71, 6.8, 7.9, 8.7], "r²SCAN+rVV10": [0.0, 0.63, 7.6, 8.6, 9.3], "optB88-vdW": [0.18, 0.81, 5.6, 7.0, 7.9], "RPBE": [0.2, 0.8, 5.8, 7.1, 8.0], "bonds_at_the_saddle": "C–H 1.46 Å", "log10_prefactor": 14.1}, {"step": "CH2C* → CHC* + H*", "rev-vdW-DF2": [0.66, 1.44, -0.1, 2.3, 4.0], "r²SCAN+rVV10": [0.58, 1.46, -0.4, 2.0, 3.8], "optB88-vdW": [0.72, 1.5, -0.8, 1.7, 3.5], "RPBE": [0.75, 1.55, -1.3, 1.3, 3.1], "bonds_at_the_saddle": "C–H 1.60 Å", "log10_prefactor": 14.9}, {"step": "CHC* + CH* → CHCHC*", "rev-vdW-DF2": [0.0, 1.27, -0.5, 1.8, 3.4], "r²SCAN+rVV10": [0.08, 1.4, -1.9, 0.7, 2.5], "optB88-vdW": [-0.05, 1.25, -0.3, 2.0, 3.6], "RPBE": [-0.01, 1.27, -0.6, 1.8, 3.4], "bonds_at_the_saddle": "C–C 2.00 Å", "log10_prefactor": 13.0}, {"step": "2 H* → H2*", "times": "9/2", "rev-vdW-DF2": [0.96, 1.01, 4.0, 6.0, 7.3], "r²SCAN+rVV10": [1.18, 1.19, 2.2, 4.4, 6.0], "optB88-vdW": [0.88, 0.95, 4.7, 6.5, 7.8], "RPBE": [0.77, 0.93, 4.9, 6.7, 7.9], "bonds_at_the_saddle": "H–H 0.76 Å", "log10_prefactor": 14.9}, {"step": "H2* → H2(g)", "times": "9/2", "rev-vdW-DF2": [0.05, 0.05, 11.1, 11.0, 11.0], "r²SCAN+rVV10": [0.06, 0.06, 11.0, 10.9, 10.9], "optB88-vdW": [0.06, 0.06, 11.0, 10.9, 10.9], "RPBE": [-0.02, 0.0, 11.8, 11.6, 11.5], "log10_prefactor": 11.4}, {"step": "Ir* → Ir(s)", "reaction_energy_eV": {"rev-vdW-DF2": -1.83, "r²SCAN+rVV10": -1.93, "optB88-vdW": -1.73, "RPBE": -1.72}}]}, {"dose": "HCOOH", "sum": "9 HCOOH(g) + 3 CHCHC* → 18 CO(g) + 12 H2(g)", "steps": [{"step": "HCOOH(g) → HCOOH*", "times": "9", "rev-vdW-DF2": [-0.74, 0.0, 5.1, 5.0, 5.0], "r²SCAN+rVV10": [-0.96, 0.0, 5.1, 5.0, 5.0], "optB88-vdW": [-0.75, 0.0, 5.1, 5.0, 5.0], "RPBE": [-0.06, 0.0, 1.6, 1.7, 1.7]}, {"step": "CHCHC* → CHC* + CH*", "times": "3", "rev-vdW-DF2": [0.0, 1.27, 0.6, 2.9, 4.5], "r²SCAN+rVV10": [-0.08, 1.32, 0.2, 2.5, 4.1], "optB88-vdW": [0.05, 1.3, 0.4, 2.7, 4.3], "RPBE": [0.01, 1.29, 0.5, 2.8, 4.4], "bonds_at_the_saddle": "C–C 2.00 Å", "log10_prefactor": 14.1}, {"step": "HCOOH* → HCO* + OH*", "times": "9", "rev-vdW-DF2": [0.11, 0.39, 7.9, 8.6, 9.0], "r²SCAN+rVV10": [0.0, 0.32, 8.6, 9.2, 9.6], "optB88-vdW": [0.12, 0.39, 7.9, 8.5, 9.0], "RPBE": [0.38, 0.68, 4.8, 6.0, 6.9], "bonds_at_the_saddle": "C–O 1.95 Å", "log10_prefactor": 12.0}, {"step": "CHC* → CH* + C*", "times": "3", "rev-vdW-DF2": [-0.72, 0.72, 5.1, 6.4, 7.3], "r²SCAN+rVV10": [-0.79, 0.73, 5.1, 6.4, 7.3], "optB88-vdW": [-0.68, 0.74, 5.0, 6.3, 7.2], "RPBE": [-0.65, 0.76, 4.8, 6.1, 7.1], "bonds_at_the_saddle": "C–C 2.29 Å", "log10_prefactor": 12.8}, {"step": "HCO* → CO* + H*", "times": "18", "rev-vdW-DF2": [-1.07, 0.51, 8.8, 9.6, 10.2], "r²SCAN+rVV10": [-1.16, 0.61, 7.7, 8.8, 9.5], "optB88-vdW": [-1.07, 0.5, 8.9, 9.7, 10.3], "RPBE": [-1.24, 0.36, 10.4, 10.9, 11.3], "bonds_at_the_saddle": "C–H 1.18 Å", "log10_prefactor": 14.1}, {"step": "CO* → CO(g)", "times": "18", "rev-vdW-DF2": [2.18, 2.18, -6.5, -2.7, 0.0], "r²SCAN+rVV10": [2.43, 2.43, -9.2, -4.8, -1.8], "optB88-vdW": [2.13, 2.13, -6.0, -2.3, 0.4], "RPBE": [1.8, 1.8, -2.5, 0.7, 2.9], "log10_prefactor": 16.5}, {"step": "CH* + OH* → CHOH*", "times": "9", "rev-vdW-DF2": [0.32, 0.92, 3.3, 5.1, 6.3], "r²SCAN+rVV10": [0.46, 1.02, 2.3, 4.2, 5.5], "optB88-vdW": [0.25, 0.87, 3.8, 5.5, 6.6], "RPBE": [0.06, 0.84, 4.1, 5.7, 6.8], "bonds_at_the_saddle": "C–O 2.06 Å", "log10_prefactor": 13.1}, {"step": "CHOH* → HCO* + H*", "times": "9", "rev-vdW-DF2": [-0.3, 0.39, 10.2, 10.6, 11.0], "r²SCAN+rVV10": [-0.4, 0.44, 9.7, 10.2, 10.6], "optB88-vdW": [-0.29, 0.4, 10.1, 10.6, 10.9], "RPBE": [-0.14, 0.45, 9.6, 10.1, 10.5], "bonds_at_the_saddle": "O–H 1.40 Å", "log10_prefactor": 14.1}, {"step": "C* + H* → CH*", "times": "3", "rev-vdW-DF2": [-0.47, 0.63, 6.5, 7.6, 8.4], "r²SCAN+rVV10": [-0.37, 0.68, 6.0, 7.2, 8.1], "optB88-vdW": [-0.5, 0.66, 6.2, 7.3, 8.2], "RPBE": [-0.54, 0.62, 6.6, 7.7, 8.5], "bonds_at_the_saddle": "C–H 1.53 Å", "log10_prefactor": 13.2}, {"step": "2 H* → H2*", "times": "12", "values": "as above"}, {"step": "H2* → H2(g)", "times": "12", "values": "as above"}]}]}, "competing_reactions": {"fastest_steps_of_each_reactant_and_ligand": {"Ir(CH2CHCH2)3*": [{"step": "Ir(CH2CHCH2)3* → Ir(CH2CHCH2)2* + CH2CHCH2*", "values": "as above"}, {"step": "Ir(CH2CHCH2)3* → Ir(CH2CHCH2)2(CH2CCH2)* + H*", "rev-vdW-DF2": [-2.81, 0.48, 9.4, 10.1, 10.7], "r²SCAN+rVV10": [-3.15, 0.42, 10.0, 10.6, 11.1], "optB88-vdW": [-2.63, 0.5, 9.1, 9.9, 10.5], "RPBE": [-1.61, 0.49, 9.2, 10.0, 10.5], "bonds_at_the_saddle": "C–H 1.83 Å", "log10_prefactor": 14.3}, {"step": "Ir(CH2CHCH2)3* → Ir(CH2CHCH2)2(CH2CHCH)* + H*", "rev-vdW-DF2": [-2.65, 0.33, 9.6, 10.1, 10.5], "r²SCAN+rVV10": [-3.02, 0.24, 10.6, 10.9, 11.2], "optB88-vdW": [-2.44, 0.4, 8.8, 9.5, 10.0], "RPBE": [-1.4, 0.85, 4.1, 5.6, 6.6], "bonds_at_the_saddle": "C–H 1.40 Å", "log10_prefactor": 13.0}, {"step": "Ir(CH2CHCH2)3* → Ir(CH2CHCH2)3(g)", "rev-vdW-DF2": [1.47, 1.47, 2.5, 5.2, 7.1], "r²SCAN+rVV10": [1.8, 1.8, -1.0, 2.3, 4.6], "optB88-vdW": [1.54, 1.54, 1.8, 4.6, 6.6], "RPBE": [-0.05, 0.0, 13.0, 13.1, 13.1], "log10_prefactor": 18.1}], "HCOOH*": [{"step": "HCOOH* → HCOO* + H*", "rev-vdW-DF2": [-0.62, 0.39, 10.0, 10.5, 10.9], "r²SCAN+rVV10": [-0.78, 0.41, 9.8, 10.3, 10.7], "optB88-vdW": [-0.63, 0.37, 10.2, 10.7, 11.0], "RPBE": [-0.43, 0.43, 9.6, 10.2, 10.6], "bonds_at_the_saddle": "O–H 1.61 Å", "log10_prefactor": 14.0}, {"step": "HCOOH* → HCOOH(g)", "rev-vdW-DF2": [0.74, 0.74, 9.2, 10.4, 11.3], "r²SCAN+rVV10": [0.96, 0.96, 6.8, 8.5, 9.6], "optB88-vdW": [0.75, 0.75, 9.0, 10.3, 11.2], "RPBE": [0.06, 0.06, 13.0, 13.1, 13.1], "log10_prefactor": 16.9}, {"step": "HCOOH* → HCO* + OH*", "values": "as above"}], "CH2CHCH2*": [{"step": "CH2CHCH2* → CH2CCH2* + H*", "values": "as above"}, {"step": "CH2CHCH2* → CH2CHCH* + H*", "rev-vdW-DF2": [-0.1, 0.47, 8.6, 9.2, 9.7], "r²SCAN+rVV10": [-0.18, 0.43, 9.0, 9.6, 10.0], "optB88-vdW": [-0.02, 0.59, 7.3, 8.2, 8.8], "RPBE": [-0.01, 0.57, 7.5, 8.3, 8.9], "bonds_at_the_saddle": "C–H 1.47 Å", "log10_prefactor": 13.3}]}, "the_precursor_alone": {"about": "One dose and purge of the precursor on the clean face at 400 °C, in rev-vdW-DF2's simulation.", "gases_given_off_less_taken_up_per_nm2": {"H2(g)": 6.5, "Ir(CH2CHCH2)3(g)": -1.4, "C2H2(g)": 1.1}, "left_on_each_nm2": {"CHCHC*": 2.8, "C*": 0.86, "CH*": 0.49, "C2*": 0.38, "CHC*": 0.086}, "one_of_its_routes": "Ir(CH2CHCH2)3(g) → Ir(s) + 3 CHCHC* + 9/2 H2(g)", "steps": [{"step": "Ir(CH2CHCH2)3(g) → Ir(CH2CHCH2)3*", "values": "as above"}, {"step": "Ir(CH2CHCH2)3* → Ir(CH2CHCH2)2* + CH2CHCH2*", "values": "as above"}, {"step": "Ir(CH2CHCH2)2* → Ir(CH2CHCH2)(CH2CHCH)* + H*", "values": "as above"}, {"step": "Ir(CH2CHCH2)(CH2CHCH)* → Ir(CH2CHCH2)* + CH2CHCH*", "values": "as above"}, {"step": "Ir(CH2CHCH2)* → Ir(CH2CHCH)* + H*", "values": "as above"}, {"step": "Ir(CH2CHCH)* → Ir* + CH2CHCH*", "values": "as above"}, {"step": "CH2CHCH2* → CH2CCH2* + H*", "values": "as above"}, {"step": "CH2CCH2* → CH2CCH* + H*", "values": "as above"}, {"step": "CH2CHCH* → CH2CHC* + H*", "times": "2", "values": "as above"}, {"step": "CH2CCH* → CH2C* + CH*", "values": "as above"}, {"step": "CH2CHC* → CHCHC* + H*", "times": "2", "values": "as above"}, {"step": "CH2C* → CHC* + H*", "values": "as above"}, {"step": "CHC* + CH* → CHCHC*", "values": "as above"}, {"step": "2 H* → H2*", "times": "9/2", "values": "as above"}, {"step": "H2* → H2(g)", "times": "9/2", "values": "as above"}, {"step": "Ir* → Ir(s)", "values": "as above"}]}, "by_thermodynamics": {"about": "Each reactant's most favourable overall reaction by itself or with the film, whatever its rate, among the calculated solids and this network's gases, by rev-vdW-DF2's free energy at 300 °C.", "Ir(CH2CHCH2)3": {"reaction": "Ir(CH2CHCH2)3(g) → Ir(s) + 21/4 C(s) + 15/4 CH4(g)", "electronic energy, and free energy at 200, 300 and 400 °C with each gas at 1 bar, in eV": {"rev-vdW-DF2": [-5.59, -7.32, -7.64, -7.96], "r²SCAN+rVV10": [-5.74, -7.47, -7.79, -8.11], "optB88-vdW": [-5.63, -7.36, -7.69, -8.0], "RPBE": [-5.03, -6.76, -7.09, -7.4]}, "agreement": "The functionals agree on the sign at 300 °C, where they differ by up to 0.70 eV, or 9% of its mean size."}, "HCOOH": {"reaction": "HCOOH(g) → 3/4 CO2(g) + 1/4 CH4(g) + 1/2 H2O(g)", "electronic energy, and free energy at 200, 300 and 400 °C with each gas at 1 bar, in eV": {"rev-vdW-DF2": [-0.48, -0.78, -0.84, -0.9], "r²SCAN+rVV10": [-0.51, -0.81, -0.87, -0.93], "optB88-vdW": [-0.5, -0.8, -0.86, -0.92], "RPBE": [-0.62, -0.92, -0.98, -1.04]}, "agreement": "The functionals agree on the sign at 300 °C, where they differ by up to 0.14 eV, or 16% of its mean size."}}, "decomposition_in_the_gas": {"method": "Single points in Gaussian bases in our DFT code, on PBE0-D3(BJ) structures, for the single steps that a search with the learned potential OrbMol-v2 found likeliest. Saddles have transition-state theory's rates, and bonds that break without one a ceiling, from rejoining at every collision. The rates are for 10 Pa of the vapour in 100 Pa of N2, and are forward ones alone, so less is lost where the products rejoin. Surfaces, chains and routes of several steps aren't counted, and can be far faster. Against 5 measured rates of silanes' and aluminium alkyls' eliminations at high pressure, the rates were off by a mean factor of 18.1 in ωB97M-V, 19.8 in PBE0-D3(BJ) and 86.0 in r²SCAN-D4. As free-energy barriers, in ωB97M-V, 8 differences between them of over 0.2 eV (0.68 on average) were 29% off, and 100% had the right sign. So ωB97M-V missed our pass mark (tenfold, with differences under 50% off and 85% right in sign). No transition metal's rate was checked, nor the slowing at low pressure. These rates aren't in the simulation.", "Ir(CH2CHCH2)3": {"no_result": "It isn't given here."}, "HCOOH": {"fastest_at_400_°C": "HCOOH → H2O + CO", "log10 of the calculated channels' forward rate per second at 200, 300 and 400 °C": {"ωB97M-V": [-18.4, -13.1, -9.4], "PBE0-D3(BJ)": [-18.0, -12.8, -9.1], "r²SCAN-D4": [-16.7, -11.7, -8.2], "ωB97M(2)": [-18.3, -13.0, -9.3], "CCSD(T)": [-18.4, -13.1, -9.3]}}}}, "simulated_growth": {"about": "Simulated every 25 °C. Growth is the metal's atoms a nm² in the last cycle, and counts from 0.15. It's unlimited, as in chemical vapour deposition, if it's over 30 or if a dose of the precursor by itself still deposits over a quarter as much after 200 to 1,900 s of it, on the shared steps, which lack any traps or routes that this cycle's add. That deposit may then still be changing, by tenfold or more. What one reactant deposits otherwise is named at about that share, and etching is a net loss of the metal. Such rates assume an endless supply of gas. Self-limited growth needn't be saturated, since the cycle may clear the residues that stop a reactant by itself. A window is where growth is self-limited, the metal's share of the deposit is within 9 at.% of the film's, the precursor doesn't go on depositing with its residues, and no foreign solid is named. One is named only if it's favoured at the end of every dose (in unlimited growth, of the precursor's), among the elements and the incomplete set of compounds, nearly all binary, that were calculated. The face also has to hold over one atom a nm² of each of its foreign elements, even if only in whole ligands, so a solid may be favoured within a window too. Of several, the one that gains most for each of its atoms is named, though another may be more stable. Wherever growth passed those tests as self-limited, up to five cycles were also run with the precursor's dose 100 times as long, and likewise with that of any co-reactant with Al or Zn. The precursor's part of a deposit is its metal, and that co-reactant's is all the rest. Unless that part was then under 4.5 atoms a nm², or under 7.5 times the usual growth, whole runs followed with the dose 10 and 100 times as long, and one that swings gives its mean. A rise from one length to the next is steep if each usual dose's length adds over 0.15 atoms a nm², and over a quarter of the usual growth. Growth doesn't count as self-limited where that part passes 45 atoms a nm² (80 for the precursor on a metal, with a co-reactant of Si or B, or with one of Al or Zn where the precursor alone deposits under 0.15) with or after a steep rise, even if it then levels off. Where the hundredfold dose gave under 45, but over 13.5 and over 22.5 times the usual growth, a dose 1,000 times as long was run too, which counts only if its own rise is steep. All those runs start from the clean face, which a longer dose can poison sooner, so a rise can be missed. The amounts are given up to 400 °C, and not for the further runs. All four functionals put every checked deposition from a halide, a carbonyl or RuO4 too far uphill, by about half of its enthalpy's mean size, so a lack of growth, or etching, may be false even where they agree.", "doubt": "As the precursor lands, a ligand already lets go of much of its hold on the metal, so its binding includes that, and its first barriers aren't those of the whole molecule. Whether a search finds such a form is partly chance, and can make similar precursors' binding differ by over 2 eV. The precursor's carbon has no sink in the model's main runs, so any that stays shuts the face, and limits the growth by assumption. A lack of deposition by the precursor alone, or a window's upper end, is therefore no sign that it's stable. In the other limit, if its carbon can also become graphite with no barrier, which may be too easy, the precursor alone first goes on depositing at 200 °C in rev-vdW-DF2. Only bare C atoms and chains become graphite, so any other fragments can jam the face, and delay that by over 100 K.", "rev-vdW-DF2": {"outcomes": {"50 to 275 °C": "no growth of Ir, with solid C favoured", "300 to 350 °C": "self-limited growth, with solid C favoured", "375 to 425 °C": "self-limited growth", "450 to 650 °C": "unlimited growth, with solid C favoured"}, "°C": [100, 150, 200, 250, 300, 350, 400], "Ir in a cycle": [0.0062, 0, 0.02, 0.041, 0.27, 1.3, 1.4], "Ir from the precursor alone, with no sink for its carbon": [0, 0, 0.0084, 0.017, 0.035, 0.084, 0.23], "Ir from the precursor alone, if its residues can form solids, and its carbon graphite, with no barrier": [0, 0, 2.0, 4.4, 37, 570, 6700], "atoms a nm² in a cycle with longer doses of Ir(CH2CHCH2)3": {"375 °C": {"times as long": [1, 10, 100], "Ir": [1.4, 2.4, 13]}, "400 °C": {"times as long": [1, 10, 100], "Ir": [1.4, 3.1, 20]}}, "C left in broken ligands by its first dose": [9.0, 12, 12, 12, 12, 11, 10], "at_275_°C_where_the_cycles_give_no_growth": {"left_on_each_nm2": {"CHCHC*": 3.0, "CH*": 1.6, "C*": 0.11, "O*": 0.11}, "most_limiting_step": "CH* + OH* → CHOH*, in the dose and purge of HCOOH. Its barrier on the bare face is 0.92 eV. Made ten times faster both ways, it raises the growth a few cycles later from 0.093 to 1.1, the most of 40 tried that pile up no residue. Over the last 20 of 200 more cycles the mean growth is 1.1 with that haste, and 0.093 without."}}, "r²SCAN+rVV10": {"outcomes": {"50 to 200 °C": "no growth of Ir, with solid C favoured", "225 to 300 °C": "self-limited growth, with solid C favoured", "325 to 650 °C": "unlimited growth, with solid C favoured"}, "°C": [100, 150, 200, 250, 300, 350, 400], "Ir in a cycle": [0.027, 0.034, 0.06, 0.26, 0.98, 2.0, 2.3], "Ir from the precursor alone, with no sink for its carbon": [0.028, 0, 0, 0.026, 0.2, 0.69, 1.1], "Ir from the precursor alone, if its residues can form solids, and its carbon graphite, with no barrier": [0.028, 0, 0, 1.7, 4.9, 49, 570], "atoms a nm² in a cycle with longer doses of Ir(CH2CHCH2)3": {"275 °C": {"times as long": [1, 10, 100], "Ir": [0.33, 0.79, 5.2]}, "300 °C": {"times as long": [1, 10, 100], "Ir": [0.98, 2.7, 20]}}, "still_changing_in_the_last_cycle": "150 to 175 °C", "C left in broken ligands by its first dose": [8.7, 12, 13, 12, 12, 12, 12], "at_200_°C_where_the_cycles_give_no_growth": {"left_on_each_nm2": {"CH3C*": 4.9, "CH*": 2.6, "O*": 0.86, "CHCHC*": 0.42}, "most_limiting_step": "CH2CCH2* → CH2CCH2(g), in the dose and purge of Ir(CH2CHCH2)3. Its barrier on the bare face is 3.03 eV. Made ten times faster both ways, it raises the growth a few cycles later from 0.06 to 0.14, the most of 33 tried that pile up no residue. Over the last 20 of 200 more cycles the mean growth is 0.14 with that haste, and 0.06 without."}}, "optB88-vdW": {"outcomes": {"50 to 225 °C": "no growth of Ir, with solid C favoured", "250 to 300 °C": "self-limited growth, with solid C favoured", "325 to 375 °C": "self-limited growth", "400 to 650 °C": "unlimited growth, with solid C favoured"}, "°C": [100, 150, 200, 250, 300, 350, 400], "Ir in a cycle": [0.018, 0, 0.031, 0.32, 1.3, 1.4, 1.6], "Ir from the precursor alone, with no sink for its carbon": [0, 0, 0, 0.0094, 0.035, 0.14, 0.59], "Ir from the precursor alone, if its residues can form solids, and its carbon graphite, with no barrier": [0, 0.0062, 0.85, 4.1, 30, 450, 5000], "atoms a nm² in a cycle with longer doses of Ir(CH2CHCH2)3": {"350 °C": {"times as long": [1, 10, 100], "Ir": [1.4, 2.4, 13]}, "375 °C": {"times as long": [1, 10, 100], "Ir": [1.5, 3.5, 24]}}, "still_changing_in_the_last_cycle": "100 °C", "earlier_cycles_that_did_grow_where_the_last_doesn't,_if_ten_or_more": {"100 °C": 13}, "C left in broken ligands by its first dose": [8.8, 12, 12, 12, 12, 11, 9.3], "at_225_°C_where_the_cycles_give_no_growth": {"left_on_each_nm2": {"CH*": 2.8, "CHCHC*": 2.1, "O*": 0.53, "CH3C*": 0.4}, "most_limiting_step": "CH2CH* + H* → C2H4*, in the dose and purge of HCOOH. Its barrier on the bare face is 0.48 eV. Made ten times faster both ways, it raises the growth a few cycles later from 0.081 to 0.56, the most of 42 tried that pile up no residue. Over the last 20 of 200 more cycles the mean growth is 0.56 with that haste, and 0.081 without."}}, "RPBE": {"outcomes": {"50 to 650 °C": "no growth of Ir"}, "°C": [100, 150, 200, 250, 300, 350, 400], "Ir in a cycle": [0, 0, 0, 0, 0, 0, 0], "Ir from the precursor alone, with no sink for its carbon": [0, 0, 0, 0, 0, 0, 0], "Ir from the precursor alone, if its residues can form solids, and its carbon graphite, with no barrier": [0, 0, 0, 0, 0, 0, 0], "C left in broken ligands by its first dose": [0, 0, 0, 0, 0, 0.0058, 0.012], "at_400_°C_where_the_cycles_give_no_growth": {"left_on_each_nm2": {"C*": 0.59}, "most_limiting_step": "None was found within a few cycles, but making HCOOH* → HCO* + OH* ten times faster both ways helps later. Over the last 20 of 200 more cycles the mean growth is 0.0013 with that haste, and 0.00061 without. No other step was followed so long."}}, "rev-vdW-DF2, if every adsorbate crowds every other": {"50 to 225 °C": "no growth of Ir, with solid C favoured", "250 to 300 °C": "self-limited growth, with solid C favoured", "325 to 375 °C": "self-limited growth", "400 to 650 °C": "unlimited growth, with solid C favoured"}}, "one_simulated_cycle": {"about": "Cycle 3 of rev-vdW-DF2's simulation at 400 °C, on each nm². Only the largest amounts are given.", "doses": [{"dose": "Ir(CH2CHCH2)3", "gases_given_off_less_taken_up": {"H2(g)": 6.5, "Ir(CH2CHCH2)3(g)": -1.4, "C2H2(g)": 1.1, "CO(g)": 0.019}, "left_after_its_purge": {"CHCHC*": 2.8, "C*": 0.86, "CH*": 0.49, "C2*": 0.38, "CHC*": 0.086}}, {"dose": "HCOOH", "gases_given_off_less_taken_up": {"HCOOH(g)": -400000, "H2(g)": 390000, "CO2(g)": 390000, "CO(g)": 4000, "H2O(g)": 4000, "C2H4(g)": 0.064, "C2H2(g)": 0.062}, "left_after_its_purge": {}}]}, "simulated_window_up_to_400_°C": {"rev-vdW-DF2": "375 to 400 °C", "r²SCAN+rVV10": "none", "optB88-vdW": "325 to 375 °C", "RPBE": "none", "agreement": "The functionals disagree on whether there is one.", "rev-vdW-DF2, if every adsorbate crowds every other": "325 to 375 °C", "what the precursor's own deposition leaves of each window if its carbon can also become graphite with no barrier": {"rev-vdW-DF2": "none", "optB88-vdW": "none"}, "caveat": "Within rev-vdW-DF2's window, a long dose of the precursor by itself favours solid C. It might go on decomposing on that solid, which the model can't show, so a real window may end far lower.", "solids_within_a_cycle": "At 400 °C rev-vdW-DF2 favours solid C after Ir(CH2CHCH2)3, by 1.14 eV an atom. The model keeps such atoms on top, for another dose to remove, so a real film may be less pure, or that solid.", "self-limited growth, without the window's other conditions": {"rev-vdW-DF2": "300 to 400 °C", "r²SCAN+rVV10": "225 to 300 °C", "optB88-vdW": "250 to 375 °C", "RPBE": "none"}}}